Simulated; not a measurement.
{"formula": "Ba8In6O17", "space_group": "C2/m", "property": "infrared spectrum", "method": {"name": "r²SCAN, from the harmonic vibrations at Γ and the Born charges", "program": "dft", "known_error": "In our tests of r²SCAN on 200 measured infrared and Raman lines of 41 crystals, half of the frequencies were within 1.6% and nine in ten within 7%, soft ones worst, but no intensity was compared with a measurement."}, "notes": ["By symmetry, the optical modes are 20Ag + 22Bg, seen in Raman spectra alone; and 21Au + 27Bu, seen in infrared spectra alone.", "Only a few kinds of bond are examined in naming a mode's motion, so it may also stretch others.", "The lines are at their harmonic, transverse frequencies, and a negative one is imaginary. Stability away from Γ wasn't calculated. Intensities are areas, averaged over directions and for a mole of the formula as it's written. A relative one has the largest as 100, and is null where symmetry forbids the line. Brackets give the direction of the field that is absorbed. Only the main shares of the kinetic energy are given.", "The remaining notes are on the crystal's structure and ground state.", "The gap of an oxide of Zn, Cd, In or tetravalent Sn in r²SCAN is often half the real one."], "caution": "Some of these results are doubtful; see the notes after them.", "structure": {"cell": {"a": 6.122, "b": 29.406, "c": 6.107, "beta": 90.07}, "sites": [["Ba", "8j", 0.2429, 0.2055, 0.7654], ["Ba", "8j", 0.2431, 0.4316, 0.2573], ["In", "4i", 0.2368, 0, 0.2361], ["In", "8j", 0.229, 0.3598, 0.726], ["O", "2a", 0, 0, 0], ["O", "2b", 0, 0.5, 0], ["O", "2c", 0, 0, 0.5], ["O", "4g", 0, 0.3629, 0], ["O", "4h", 0, 0.1339, 0.5], ["O", "4h", 0, 0.3415, 0.5], ["O", "8j", 0.1841, 0.2074, 0.1946], ["O", "8j", 0.189, 0.432, 0.6927]], "relaxed_in": "r²SCAN", "starting_structure": "a calculated one from the Materials Project"}, "values": {"infrared_active_lines": 48, "strongest_line_cm-1": null, "as_calculated_for_the_unstable_structure": {"strongest_line_cm-1": 229, "its_intensity_km_per_mol": 3303, "total_intensity_km_per_mol": 20042, "highest_polar_longitudinal_frequency_cm-1": 744, "lines": [{"frequency_cm-1": -81, "symmetry": "Bu (⊥ b)", "relative_intensity": 2, "raman_active": false, "kinetic_energy": "O 96%"}, {"frequency_cm-1": -75, "symmetry": "Bu (⊥ b)", "relative_intensity": 8, "raman_active": false, "kinetic_energy": "O 92%"}, {"frequency_cm-1": 33, "symmetry": "Bg", "relative_intensity": null, "raman_active": true, "kinetic_energy": "O 42%, In 37%, Ba 21%"}, {"frequency_cm-1": 47, "symmetry": "Bu (⊥ b)", "relative_intensity": 0, "raman_active": false, "kinetic_energy": "Ba 76%"}, {"frequency_cm-1": 55, "symmetry": "Bg", "relative_intensity": null, "raman_active": true, "kinetic_energy": "Ba 59%, In 30%"}, {"frequency_cm-1": 58, "symmetry": "Bg", "relative_intensity": null, "raman_active": true, "kinetic_energy": "Ba 76%, O 23%"}, {"frequency_cm-1": 61, "symmetry": "Bu (⊥ b)", "relative_intensity": 0, "raman_active": false, "kinetic_energy": "Ba 64%, O 18%, In 17%"}, {"frequency_cm-1": 62, "symmetry": "Au (∥ b)", "relative_intensity": 0, "raman_active": false, "kinetic_energy": "Ba 71%, O 28%"}, {"frequency_cm-1": 69, "symmetry": "Bg", "relative_intensity": null, "raman_active": true, "kinetic_energy": "Ba 69%, O 23%"}, {"frequency_cm-1": 71, "symmetry": "Bu (⊥ b)", "relative_intensity": 0, "raman_active": false, "kinetic_energy": "Ba 47%, In 29%, O 25%"}, {"frequency_cm-1": 75, "symmetry": "Au (∥ b)", "relative_intensity": 1, "raman_active": false, "kinetic_energy": "Ba 56%, O 30%"}, {"frequency_cm-1": 75, "symmetry": "Bg", "relative_intensity": null, "raman_active": true, "kinetic_energy": "Ba 81%"}, {"frequency_cm-1": 76, "symmetry": "Ag", "relative_intensity": null, "raman_active": true, "kinetic_energy": "Ba 88%"}, {"frequency_cm-1": 80, "symmetry": "Bg", "relative_intensity": null, "raman_active": true, "kinetic_energy": "Ba 72%, O 26%"}, {"frequency_cm-1": 83, "symmetry": "Ag", "relative_intensity": null, "raman_active": true, "kinetic_energy": "Ba 82%"}, {"frequency_cm-1": 84, "symmetry": "Au (∥ b)", "relative_intensity": 0, "raman_active": false, "kinetic_energy": "Ba 74%, O 17%"}, {"frequency_cm-1": 86, "symmetry": "Bu (⊥ b)", "relative_intensity": 2, "raman_active": false, "kinetic_energy": "Ba 59%, O 23%, In 18%"}, {"frequency_cm-1": 91, "symmetry": "Bg", "relative_intensity": null, "raman_active": true, "kinetic_energy": "Ba 90%"}, {"frequency_cm-1": 92, "symmetry": "Bu (⊥ b)", "relative_intensity": 4, "raman_active": false, "kinetic_energy": "Ba 77%, O 21%"}, {"frequency_cm-1": 92, "symmetry": "Au (∥ b)", "relative_intensity": 5, "raman_active": false, "kinetic_energy": "Ba 82%"}, {"frequency_cm-1": 93, "symmetry": "Ag", "relative_intensity": null, "raman_active": true, "kinetic_energy": "Ba 70%, In 18%"}, {"frequency_cm-1": 100, "symmetry": "Ag", "relative_intensity": null, "raman_active": true, "kinetic_energy": "Ba 84%"}, {"frequency_cm-1": 107, "symmetry": "Bu (⊥ b)", "relative_intensity": 22, "raman_active": false, "kinetic_energy": "Ba 37%, In 32%, O 31%"}, {"frequency_cm-1": 115, "symmetry": "Au (∥ b)", "relative_intensity": 10, "raman_active": false, "kinetic_energy": "Ba 59%, In 23%, O 18%"}, {"frequency_cm-1": 118, "symmetry": "Bg", "relative_intensity": null, "raman_active": true, "kinetic_energy": "Ba 35%, O 34%, In 32%"}, {"frequency_cm-1": 119, "symmetry": "Ag", "relative_intensity": null, "raman_active": true, "kinetic_energy": "Ba 94%"}, {"frequency_cm-1": 122, "symmetry": "Bu (⊥ b)", "relative_intensity": 0, "raman_active": false, "kinetic_energy": "In 54%, O 31%, Ba 15%"}, {"frequency_cm-1": 123, "symmetry": "Au (∥ b)", "relative_intensity": 7, "raman_active": false, "kinetic_energy": "Ba 60%, O 24%, In 16%"}, {"frequency_cm-1": 124, "symmetry": "Ag", "relative_intensity": null, "raman_active": true, "kinetic_energy": "Ba 84%"}, {"frequency_cm-1": 127, "symmetry": "Bg", "relative_intensity": null, "raman_active": true, "kinetic_energy": "In 50%, O 38%"}, {"frequency_cm-1": 128, "symmetry": "Bu (⊥ b)", "relative_intensity": 2, "raman_active": false, "kinetic_energy": "In 46%, Ba 42%"}, {"frequency_cm-1": 129, "symmetry": "Au (∥ b)", "relative_intensity": 0, "raman_active": false, "kinetic_energy": "O 55%, Ba 44%"}, {"frequency_cm-1": 131, "symmetry": "Au (∥ b)", "relative_intensity": 0, "raman_active": false, "kinetic_energy": "Ba 50%, O 48%"}, {"frequency_cm-1": 132, "symmetry": "Bg", "relative_intensity": null, "raman_active": true, "kinetic_energy": "In 57%, Ba 30%"}, {"frequency_cm-1": 140, "symmetry": "Bu (⊥ b)", "relative_intensity": 0, "raman_active": false, "kinetic_energy": "In 47%, O 28%, Ba 26%"}, {"frequency_cm-1": 141, "symmetry": "Ag", "relative_intensity": null, "raman_active": true, "kinetic_energy": "In 55%, Ba 30%, O 15%"}, {"frequency_cm-1": 155, "symmetry": "Bg", "relative_intensity": null, "raman_active": true, "kinetic_energy": "Ba 43%, O 41%, In 17%"}, {"frequency_cm-1": 157, "symmetry": "Bu (⊥ b)", "relative_intensity": 0, "raman_active": false, "kinetic_energy": "O 39%, In 34%, Ba 27%"}, {"frequency_cm-1": 162, "symmetry": "Au (∥ b)", "relative_intensity": 3, "raman_active": false, "kinetic_energy": "O 52%, In 38%"}, {"frequency_cm-1": 163, "symmetry": "Ag", "relative_intensity": null, "raman_active": true, "kinetic_energy": "O 81%"}, {"frequency_cm-1": 177, "symmetry": "Bg", "relative_intensity": null, "raman_active": true, "kinetic_energy": "O 58%, In 39%"}, {"frequency_cm-1": 183, "symmetry": "Bu (⊥ b)", "relative_intensity": 3, "raman_active": false, "kinetic_energy": "O 59%, In 39%"}, {"frequency_cm-1": 187, "symmetry": "Ag", "relative_intensity": null, "raman_active": true, "kinetic_energy": "In 36%, O 33%, Ba 31%"}, {"frequency_cm-1": 187, "symmetry": "Au (∥ b)", "relative_intensity": 0, "raman_active": false, "kinetic_energy": "O 47%, In 43%"}, {"frequency_cm-1": 199, "symmetry": "Au (∥ b)", "relative_intensity": 2, "raman_active": false, "kinetic_energy": "In 60%, Ba 21%, O 19%"}, {"frequency_cm-1": 201, "symmetry": "Ag", "relative_intensity": null, "raman_active": true, "kinetic_energy": "In 75%"}, {"frequency_cm-1": 211, "symmetry": "Bg", "relative_intensity": null, "raman_active": true, "kinetic_energy": "O 57%, In 43%"}, {"frequency_cm-1": 211, "symmetry": "Ag", "relative_intensity": null, "raman_active": true, "kinetic_energy": "In 87%"}, {"frequency_cm-1": 211, "symmetry": "Bu (⊥ b)", "relative_intensity": 0, "raman_active": false, "kinetic_energy": "O 70%, In 28%"}, {"frequency_cm-1": 214, "symmetry": "Bg", "relative_intensity": null, "raman_active": true, "kinetic_energy": "O 51%, In 47%"}, {"frequency_cm-1": 217, "symmetry": "Bu (⊥ b)", "relative_intensity": 80, "raman_active": false, "kinetic_energy": "O 74%, In 24%"}, {"frequency_cm-1": 217, "symmetry": "Ag", "relative_intensity": null, "raman_active": true, "kinetic_energy": "In 80%, O 16%"}, {"frequency_cm-1": 222, "symmetry": "Au (∥ b)", "relative_intensity": 0, "raman_active": false, "kinetic_energy": "O 56%, In 42%"}, {"frequency_cm-1": 225, "symmetry": "Au (∥ b)", "relative_intensity": 47, "raman_active": false, "kinetic_energy": "O 78%, In 21%"}, {"frequency_cm-1": 229, "symmetry": "Bu (⊥ b)", "relative_intensity": 100, "raman_active": false, "kinetic_energy": "O 86%"}, {"frequency_cm-1": 236, "symmetry": "Ag", "relative_intensity": null, "raman_active": true, "kinetic_energy": "O 85%"}, {"frequency_cm-1": 250, "symmetry": "Bg", "relative_intensity": null, "raman_active": true, "kinetic_energy": "O 89%"}, {"frequency_cm-1": 255, "symmetry": "Bu (⊥ b)", "relative_intensity": 56, "raman_active": false, "kinetic_energy": "O 91%"}, {"frequency_cm-1": 259, "symmetry": "Au (∥ b)", "relative_intensity": 0, "raman_active": false, "kinetic_energy": "O 73%, In 26%"}, {"frequency_cm-1": 273, "symmetry": "Ag", "relative_intensity": null, "raman_active": true, "kinetic_energy": "O 60%, In 38%"}, {"frequency_cm-1": 274, "symmetry": "Ag", "relative_intensity": null, "raman_active": true, "kinetic_energy": "O 88%"}, {"frequency_cm-1": 284, "symmetry": "Bg", "relative_intensity": null, "raman_active": true, "kinetic_energy": "O 98%"}, {"frequency_cm-1": 285, "symmetry": "Au (∥ b)", "relative_intensity": 2, "raman_active": false, "kinetic_energy": "O 94%"}, {"frequency_cm-1": 287, "symmetry": "Ag", "relative_intensity": null, "raman_active": true, "kinetic_energy": "O 90%"}, {"frequency_cm-1": 292, "symmetry": "Au (∥ b)", "relative_intensity": 21, "raman_active": false, "kinetic_energy": "O 83%, In 17%"}, {"frequency_cm-1": 301, "symmetry": "Bu (⊥ b)", "relative_intensity": 6, "raman_active": false, "kinetic_energy": "O 98%"}, {"frequency_cm-1": 302, "symmetry": "Au (∥ b)", "relative_intensity": 3, "raman_active": false, "kinetic_energy": "O 88%"}, {"frequency_cm-1": 320, "symmetry": "Ag", "relative_intensity": null, "raman_active": true, "kinetic_energy": "O 96%"}, {"frequency_cm-1": 329, "symmetry": "Bu (⊥ b)", "relative_intensity": 6, "raman_active": false, "kinetic_energy": "O 98%"}, {"frequency_cm-1": 330, "symmetry": "Bg", "relative_intensity": null, "raman_active": true, "kinetic_energy": "O 98%"}, {"frequency_cm-1": 333, "symmetry": "Au (∥ b)", "relative_intensity": 0, "raman_active": false, "kinetic_energy": "O 98%"}, {"frequency_cm-1": 344, "symmetry": "Au (∥ b)", "relative_intensity": 5, "raman_active": false, "kinetic_energy": "O 84%, In 16%"}, {"frequency_cm-1": 357, "symmetry": "Ag", "relative_intensity": null, "raman_active": true, "kinetic_energy": "O 87%"}, {"frequency_cm-1": 359, "symmetry": "Bu (⊥ b)", "relative_intensity": 0, "raman_active": false, "kinetic_energy": "O 99%", "motion": "stretches In–O"}, {"frequency_cm-1": 403, "symmetry": "Bg", "relative_intensity": null, "raman_active": true, "kinetic_energy": "O 94%", "motion": "stretches In–O"}, {"frequency_cm-1": 450, "symmetry": "Bu (⊥ b)", "relative_intensity": 4, "raman_active": false, "kinetic_energy": "O 94%", "motion": "stretches In–O"}, {"frequency_cm-1": 497, "symmetry": "Bg", "relative_intensity": null, "raman_active": true, "kinetic_energy": "O 95%", "motion": "stretches In–O"}, {"frequency_cm-1": 498, "symmetry": "Bu (⊥ b)", "relative_intensity": 31, "raman_active": false, "kinetic_energy": "O 96%", "motion": "stretches In–O"}, {"frequency_cm-1": 503, "symmetry": "Au (∥ b)", "relative_intensity": 69, "raman_active": false, "kinetic_energy": "O 93%", "motion": "stretches In–O"}, {"frequency_cm-1": 507, "symmetry": "Bg", "relative_intensity": null, "raman_active": true, "kinetic_energy": "O 95%", "motion": "stretches In–O"}, {"frequency_cm-1": 512, "symmetry": "Ag", "relative_intensity": null, "raman_active": true, "kinetic_energy": "O 93%", "motion": "stretches In–O"}, {"frequency_cm-1": 520, "symmetry": "Bu (⊥ b)", "relative_intensity": 28, "raman_active": false, "kinetic_energy": "O 95%", "motion": "stretches In–O"}, {"frequency_cm-1": 526, "symmetry": "Bu (⊥ b)", "relative_intensity": 8, "raman_active": false, "kinetic_energy": "O 97%", "motion": "stretches In–O"}, {"frequency_cm-1": 572, "symmetry": "Bg", "relative_intensity": null, "raman_active": true, "kinetic_energy": "O 95%", "motion": "stretches In–O"}, {"frequency_cm-1": 588, "symmetry": "Bu (⊥ b)", "relative_intensity": 16, "raman_active": false, "kinetic_energy": "O 97%", "motion": "stretches In–O"}, {"frequency_cm-1": 598, "symmetry": "Au (∥ b)", "relative_intensity": 22, "raman_active": false, "kinetic_energy": "O 93%", "motion": "stretches In–O"}, {"frequency_cm-1": 611, "symmetry": "Ag", "relative_intensity": null, "raman_active": true, "kinetic_energy": "O 96%", "motion": "stretches In–O"}, {"frequency_cm-1": 719, "symmetry": "Bu (⊥ b)", "relative_intensity": 17, "raman_active": false, "kinetic_energy": "O 96%", "motion": "stretches In–O"}, {"frequency_cm-1": 719, "symmetry": "Bg", "relative_intensity": null, "raman_active": true, "kinetic_energy": "O 96%", "motion": "stretches In–O"}, {"frequency_cm-1": 732, "symmetry": "Bu (⊥ b)", "relative_intensity": 9, "raman_active": false, "kinetic_energy": "O 97%", "motion": "stretches In–O"}]}}, "ground_state": {"method": "r²SCAN", "program": "dft", "energy_above_hull_meV_per_atom": 80, "magnetic_order": "none"}, "notes_on_the_results": {"notes": ["No line or strength counts as a value, since the structure is unstable.", "The Born charges, as means over directions and each element's atoms, are 2.64 for Ba, 3.04 for In and −2.31 for O. A line's dipole needn't follow from the mean Born charges, since their principal values run from 2.00 to 3.19 for Ba, from 2.08 to 3.66 for In and from −3.11 to −1.73 for O.", "An imaginary frequency means that in r²SCAN the crystal would distort along that vibration. Moving the atoms along the vibration at 81i cm⁻¹ would lower the space group to Cm.", "The remaining notes are on the crystal's structure and ground state.", "The crystal's relaxation began in space group P-1 with 31 atoms in the primitive cell, and ended within 0.03 Å of the higher symmetry of space group C2/m."]}, "run_times": {"this_property": ["r²SCAN DFPT Γ-point phonons, permittivity and Born charges with their ground state (31 atoms, 50 k-points, further k-points of its own for the field's response): 9.8 min on 16 vCPUs (AMD EPYC)."]}}